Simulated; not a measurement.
{"series": "The cleavage of fcc Rh", "what_changes": "the plane", "about": "These values are gathered from the members' own records, and the series may have further members that aren't given here. A pair of members is compared in the methods that have both. The methods disagree on it if two put it in opposite orders, each by more than any stated margin, and it's otherwise too close to tell if one is within that margin. Signs are counted likewise. A percentage is null where the mean size is within the margin. Agreement between methods doesn't show that they're right.", "quantities": [{"quantity": "the lowest relaxed work of separation, in J/m²", "methods_and_checks": ["The work of separation is the energy to part the crystal at a cut, per unit area, and so is the sum of the two new faces' energies. The rigid one moves the two sides apart with no atom relaxed, and the traction is its slope with the opening. r²SCAN relaxed a member in VASP 6.6.1 (a patched build), and any other functional is a single point on its structures, strained to its own lattice but for HSE06 and r²SCAN+rVV10. The main method missed its check against published measurements, most of them taken from abstracts or at second hand: Griffith's toughness was off by 64% (1.3 MPa√m) at the median of 12 measured planes of metallic crystals, and too low in 9, as plastic flow adds to the real one, and the order was right in 60% of the pairs whose measurements differ by over 30%. The plane of lowest toughness was one that is seen to cleave most readily in 36 of 47 crystals."], "members": [{"member": "(1 1 1)", "r2SCAN": 4.54, "PBEsol": 4.9, "RPBE": 3.65, "r2SCAN+rVV10": 5.31}, {"member": "(1 0 0)", "r2SCAN": 5.31, "PBEsol": 5.69, "RPBE": 4.3, "r2SCAN+rVV10": 6.1}, {"member": "(1 1 0)", "note": "From either of two starts, a single point for PBEsol's value kept under half the moments of the state that it repeats, so it may be another magnetic state's. From either of two starts, a single point for RPBE's value kept under half the moments of the state that it repeats, so it may be another magnetic state's. r²SCAN gave the host's atoms at the faces moments of up to 0.94 μB, though the crystal isn't a magnet. It tends to overstate metals' magnetism.", "r2SCAN": 5.25, "PBEsol": 5.81, "RPBE": 4.33, "r2SCAN+rVV10": 6.06}, {"member": "(3 1 1)", "note": "From either of two starts, a single point for PBEsol's value kept under half the moments of the state that it repeats, so it may be another magnetic state's. From either of two starts, a single point for RPBE's value kept under half the moments of the state that it repeats, so it may be another magnetic state's. r²SCAN gave the host's atoms at the faces moments of up to 0.7 μB, though the crystal isn't a magnet. It tends to overstate metals' magnetism.", "r2SCAN": 5.36, "PBEsol": 5.82, "RPBE": 4.36, "r2SCAN+rVV10": 6.17}, {"member": "(2 1 0)", "note": "From either of two starts, a single point for PBEsol's value kept under half the moments of the state that it repeats, so it may be another magnetic state's. From either of two starts, a single point for RPBE's value kept under half the moments of the state that it repeats, so it may be another magnetic state's. r²SCAN gave the host's atoms at the faces moments of up to 0.96 μB, though the crystal isn't a magnet. It tends to overstate metals' magnetism.", "r2SCAN": 5.62, "PBEsol": 6.1, "RPBE": 4.58, "r2SCAN+rVV10": 6.43}, {"member": "(2 1 1)", "note": "From either of two starts, a single point for PBEsol's value kept under half the moments of the state that it repeats, so it may be another magnetic state's. From either of two starts, a single point for RPBE's value kept under half the moments of the state that it repeats, so it may be another magnetic state's. r²SCAN gave the host's atoms at the faces moments of up to 0.8 μB, though the crystal isn't a magnet. It tends to overstate metals' magnetism.", "r2SCAN": 5.22, "PBEsol": 5.66, "RPBE": 4.23, "r2SCAN+rVV10": 6.03}, {"member": "(3 1 0)", "note": "From either of two starts, a single point for PBEsol's value kept under half the moments of the state that it repeats, so it may be another magnetic state's. From either of two starts, a single point for RPBE's value kept under half the moments of the state that it repeats, so it may be another magnetic state's. r²SCAN gave the host's atoms at the faces moments of up to 0.96 μB, though the crystal isn't a magnet. It tends to overstate metals' magnetism.", "r2SCAN": 5.62, "PBEsol": 6.09, "RPBE": 4.58, "r2SCAN+rVV10": 6.43}], "agreement": {"margin": 0.03, "all methods": {"on_each_member's_sign": {"agree": 7, "disagree": 0}, "on_each_pair's_order": {"agree": 16, "disagree": 1, "too_close_to_tell": 4}}, "PBEsol against r2SCAN": {"on_each_member's_sign": {"agree": 7, "disagree": 0}, "on_each_pair's_order": {"agree": 16, "disagree": 1, "too_close_to_tell": 4}, "mean_difference": 0.45, "mean_absolute_difference_as_percent_of_the_mean_size": 8.5, "mean_absolute_difference_in_changes_between_members_as_percent_of_their_mean_size": 20.0}, "RPBE against r2SCAN": {"on_each_member's_sign": {"agree": 7, "disagree": 0}, "on_each_pair's_order": {"agree": 17, "disagree": 0, "too_close_to_tell": 4}, "mean_difference": -0.984, "mean_absolute_difference_as_percent_of_the_mean_size": 18.7, "mean_absolute_difference_in_changes_between_members_as_percent_of_their_mean_size": 17.1}, "r2SCAN+rVV10 against r2SCAN": {"on_each_member's_sign": {"agree": 7, "disagree": 0}, "on_each_pair's_order": {"agree": 19, "disagree": 0, "too_close_to_tell": 2}, "mean_difference": 0.801, "mean_absolute_difference_as_percent_of_the_mean_size": 15.2, "mean_absolute_difference_in_changes_between_members_as_percent_of_their_mean_size": 3.9}}}, {"quantity": "the rigid work of separation, in J/m²", "methods_and_checks": ["The work of separation is the energy to part the crystal at a cut, per unit area, and so is the sum of the two new faces' energies. The rigid one moves the two sides apart with no atom relaxed, and the traction is its slope with the opening. r²SCAN relaxed a member in VASP 6.6.1 (a patched build), and any other functional is a single point on its structures, strained to its own lattice but for HSE06 and r²SCAN+rVV10. The main method missed its check against published measurements, most of them taken from abstracts or at second hand: Griffith's toughness was off by 64% (1.3 MPa√m) at the median of 12 measured planes of metallic crystals, and too low in 9, as plastic flow adds to the real one, and the order was right in 60% of the pairs whose measurements differ by over 30%. The plane of lowest toughness was one that is seen to cleave most readily in 36 of 47 crystals."], "members": [{"member": "(1 1 1)", "r2SCAN": 4.59, "PBEsol": 4.95, "RPBE": 3.69, "r2SCAN+rVV10": 5.38}, {"member": "(1 0 0)", "r2SCAN": 5.44, "PBEsol": 5.82, "RPBE": 4.41, "r2SCAN+rVV10": 6.25}, {"member": "(1 1 0)", "note": "From either of two starts, a single point for PBEsol's value kept under half the moments of the state that it repeats, so it may be another magnetic state's. From either of two starts, a single point for RPBE's value kept under half the moments of the state that it repeats, so it may be another magnetic state's. r²SCAN gave the host's atoms at the faces moments of up to 0.94 μB, though the crystal isn't a magnet. It tends to overstate metals' magnetism.", "r2SCAN": 5.46, "PBEsol": 6.05, "RPBE": 4.53, "r2SCAN+rVV10": 6.28}, {"member": "(3 1 1)", "note": "From either of two starts, a single point for PBEsol's value kept under half the moments of the state that it repeats, so it may be another magnetic state's. From either of two starts, a single point for RPBE's value kept under half the moments of the state that it repeats, so it may be another magnetic state's. r²SCAN gave the host's atoms at the faces moments of up to 0.7 μB, though the crystal isn't a magnet. It tends to overstate metals' magnetism.", "r2SCAN": 5.57, "PBEsol": 6.05, "RPBE": 4.54, "r2SCAN+rVV10": 6.4}, {"member": "(2 1 0)", "note": "From either of two starts, a single point for PBEsol's value kept under half the moments of the state that it repeats, so it may be another magnetic state's. From either of two starts, a single point for RPBE's value kept under half the moments of the state that it repeats, so it may be another magnetic state's. r²SCAN gave the host's atoms at the faces moments of up to 0.96 μB, though the crystal isn't a magnet. It tends to overstate metals' magnetism.", "r2SCAN": 5.8, "PBEsol": 6.33, "RPBE": 4.76, "r2SCAN+rVV10": 6.63}, {"member": "(2 1 1)", "note": "From either of two starts, a single point for PBEsol's value kept under half the moments of the state that it repeats, so it may be another magnetic state's. From either of two starts, a single point for RPBE's value kept under half the moments of the state that it repeats, so it may be another magnetic state's. r²SCAN gave the host's atoms at the faces moments of up to 0.8 μB, though the crystal isn't a magnet. It tends to overstate metals' magnetism.", "r2SCAN": 5.36, "PBEsol": 5.83, "RPBE": 4.37, "r2SCAN+rVV10": 6.19}, {"member": "(3 1 0)", "note": "From either of two starts, a single point for PBEsol's value kept under half the moments of the state that it repeats, so it may be another magnetic state's. From either of two starts, a single point for RPBE's value kept under half the moments of the state that it repeats, so it may be another magnetic state's. r²SCAN gave the host's atoms at the faces moments of up to 0.96 μB, though the crystal isn't a magnet. It tends to overstate metals' magnetism.", "r2SCAN": 5.8, "PBEsol": 6.31, "RPBE": 4.75, "r2SCAN+rVV10": 6.64}], "agreement": {"margin": 0.03, "all methods": {"on_each_member's_sign": {"agree": 7, "disagree": 0}, "on_each_pair's_order": {"agree": 17, "disagree": 0, "too_close_to_tell": 4}}, "PBEsol against r2SCAN": {"on_each_member's_sign": {"agree": 7, "disagree": 0}, "on_each_pair's_order": {"agree": 17, "disagree": 0, "too_close_to_tell": 4}, "mean_difference": 0.474, "mean_absolute_difference_as_percent_of_the_mean_size": 8.7, "mean_absolute_difference_in_changes_between_members_as_percent_of_their_mean_size": 22.2}, "RPBE against r2SCAN": {"on_each_member's_sign": {"agree": 7, "disagree": 0}, "on_each_pair's_order": {"agree": 18, "disagree": 0, "too_close_to_tell": 3}, "mean_difference": -0.996, "mean_absolute_difference_as_percent_of_the_mean_size": 18.3, "mean_absolute_difference_in_changes_between_members_as_percent_of_their_mean_size": 15.3}, "r2SCAN+rVV10 against r2SCAN": {"on_each_member's_sign": {"agree": 7, "disagree": 0}, "on_each_pair's_order": {"agree": 19, "disagree": 0, "too_close_to_tell": 2}, "mean_difference": 0.821, "mean_absolute_difference_as_percent_of_the_mean_size": 15.1, "mean_absolute_difference_in_changes_between_members_as_percent_of_their_mean_size": 4.3}}}, {"quantity": "the peak of the rigid traction, in GPa", "methods_and_checks": ["The work of separation is the energy to part the crystal at a cut, per unit area, and so is the sum of the two new faces' energies. The rigid one moves the two sides apart with no atom relaxed, and the traction is its slope with the opening. r²SCAN relaxed a member in VASP 6.6.1 (a patched build), and any other functional is a single point on its structures, strained to its own lattice but for HSE06 and r²SCAN+rVV10. The main method missed its check against published measurements, most of them taken from abstracts or at second hand: Griffith's toughness was off by 64% (1.3 MPa√m) at the median of 12 measured planes of metallic crystals, and too low in 9, as plastic flow adds to the real one, and the order was right in 60% of the pairs whose measurements differ by over 30%. The plane of lowest toughness was one that is seen to cleave most readily in 36 of 47 crystals."], "members": [{"member": "(1 1 1)", "r2SCAN": 34.6, "PBEsol": 37.8, "RPBE": 29.8, "r2SCAN+rVV10": 37.1}, {"member": "(1 0 0)", "r2SCAN": 36.5, "PBEsol": 39.4, "RPBE": 31.1, "r2SCAN+rVV10": 39.0}, {"member": "(1 1 0)", "note": "From either of two starts, a single point for PBEsol's value kept under half the moments of the state that it repeats, so it may be another magnetic state's. From either of two starts, a single point for RPBE's value kept under half the moments of the state that it repeats, so it may be another magnetic state's. r²SCAN gave the host's atoms at the faces moments of up to 0.94 μB, though the crystal isn't a magnet. It tends to overstate metals' magnetism.", "r2SCAN": 33.7, "PBEsol": 36.8, "RPBE": 28.9, "r2SCAN+rVV10": 36.2}, {"member": "(3 1 1)", "note": "From either of two starts, a single point for PBEsol's value kept under half the moments of the state that it repeats, so it may be another magnetic state's. From either of two starts, a single point for RPBE's value kept under half the moments of the state that it repeats, so it may be another magnetic state's. r²SCAN gave the host's atoms at the faces moments of up to 0.7 μB, though the crystal isn't a magnet. It tends to overstate metals' magnetism.", "r2SCAN": 33.2, "PBEsol": 36.3, "RPBE": 28.5, "r2SCAN+rVV10": 35.7}, {"member": "(2 1 0)", "note": "From either of two starts, a single point for PBEsol's value kept under half the moments of the state that it repeats, so it may be another magnetic state's. From either of two starts, a single point for RPBE's value kept under half the moments of the state that it repeats, so it may be another magnetic state's. r²SCAN gave the host's atoms at the faces moments of up to 0.96 μB, though the crystal isn't a magnet. It tends to overstate metals' magnetism.", "r2SCAN": 33.4, "PBEsol": 36.5, "RPBE": 28.7, "r2SCAN+rVV10": 35.8}, {"member": "(2 1 1)", "note": "From either of two starts, a single point for PBEsol's value kept under half the moments of the state that it repeats, so it may be another magnetic state's. From either of two starts, a single point for RPBE's value kept under half the moments of the state that it repeats, so it may be another magnetic state's. r²SCAN gave the host's atoms at the faces moments of up to 0.8 μB, though the crystal isn't a magnet. It tends to overstate metals' magnetism.", "r2SCAN": 33.3, "PBEsol": 36.4, "RPBE": 28.7, "r2SCAN+rVV10": 35.8}, {"member": "(3 1 0)", "note": "From either of two starts, a single point for PBEsol's value kept under half the moments of the state that it repeats, so it may be another magnetic state's. From either of two starts, a single point for RPBE's value kept under half the moments of the state that it repeats, so it may be another magnetic state's. r²SCAN gave the host's atoms at the faces moments of up to 0.96 μB, though the crystal isn't a magnet. It tends to overstate metals' magnetism.", "r2SCAN": 34.2, "PBEsol": 37.3, "RPBE": 29.4, "r2SCAN+rVV10": 36.8}], "agreement": {"margin": 0.3, "all methods": {"on_each_member's_sign": {"agree": 7, "disagree": 0}, "on_each_pair's_order": {"agree": 15, "disagree": 0, "too_close_to_tell": 6}}, "PBEsol against r2SCAN": {"on_each_member's_sign": {"agree": 7, "disagree": 0}, "on_each_pair's_order": {"agree": 17, "disagree": 0, "too_close_to_tell": 4}, "mean_difference": 3.09, "mean_absolute_difference_as_percent_of_the_mean_size": 9.0, "mean_absolute_difference_in_changes_between_members_as_percent_of_their_mean_size": 6.8}, "RPBE against r2SCAN": {"on_each_member's_sign": {"agree": 7, "disagree": 0}, "on_each_pair's_order": {"agree": 16, "disagree": 0, "too_close_to_tell": 5}, "mean_difference": -4.83, "mean_absolute_difference_as_percent_of_the_mean_size": 14.1, "mean_absolute_difference_in_changes_between_members_as_percent_of_their_mean_size": 20.3}, "r2SCAN+rVV10 against r2SCAN": {"on_each_member's_sign": {"agree": 7, "disagree": 0}, "on_each_pair's_order": {"agree": 16, "disagree": 0, "too_close_to_tell": 5}, "mean_difference": 2.5, "mean_absolute_difference_as_percent_of_the_mean_size": 7.3, "mean_absolute_difference_in_changes_between_members_as_percent_of_their_mean_size": 4.5}}}, {"quantity": "Griffith's toughness at its least, in MPa√m", "methods_and_checks": ["The work of separation is the energy to part the crystal at a cut, per unit area, and so is the sum of the two new faces' energies. The rigid one moves the two sides apart with no atom relaxed, and the traction is its slope with the opening. r²SCAN relaxed a member in VASP 6.6.1 (a patched build), and any other functional is a single point on its structures, strained to its own lattice but for HSE06 and r²SCAN+rVV10. The main method missed its check against published measurements, most of them taken from abstracts or at second hand: Griffith's toughness was off by 64% (1.3 MPa√m) at the median of 12 measured planes of metallic crystals, and too low in 9, as plastic flow adds to the real one, and the order was right in 60% of the pairs whose measurements differ by over 30%. The plane of lowest toughness was one that is seen to cleave most readily in 36 of 47 crystals."], "members": [{"member": "(1 1 1)", "r2SCAN": 1.43}, {"member": "(1 0 0)", "r2SCAN": 1.5}, {"member": "(1 1 0)", "note": "From either of two starts, a single point for PBEsol's value kept under half the moments of the state that it repeats, so it may be another magnetic state's. From either of two starts, a single point for RPBE's value kept under half the moments of the state that it repeats, so it may be another magnetic state's. r²SCAN gave the host's atoms at the faces moments of up to 0.94 μB, though the crystal isn't a magnet. It tends to overstate metals' magnetism.", "r2SCAN": 1.49}, {"member": "(3 1 1)", "note": "From either of two starts, a single point for PBEsol's value kept under half the moments of the state that it repeats, so it may be another magnetic state's. From either of two starts, a single point for RPBE's value kept under half the moments of the state that it repeats, so it may be another magnetic state's. r²SCAN gave the host's atoms at the faces moments of up to 0.7 μB, though the crystal isn't a magnet. It tends to overstate metals' magnetism.", "r2SCAN": 1.53}, {"member": "(2 1 0)", "note": "From either of two starts, a single point for PBEsol's value kept under half the moments of the state that it repeats, so it may be another magnetic state's. From either of two starts, a single point for RPBE's value kept under half the moments of the state that it repeats, so it may be another magnetic state's. r²SCAN gave the host's atoms at the faces moments of up to 0.96 μB, though the crystal isn't a magnet. It tends to overstate metals' magnetism.", "r2SCAN": 1.54}, {"member": "(2 1 1)", "note": "From either of two starts, a single point for PBEsol's value kept under half the moments of the state that it repeats, so it may be another magnetic state's. From either of two starts, a single point for RPBE's value kept under half the moments of the state that it repeats, so it may be another magnetic state's. r²SCAN gave the host's atoms at the faces moments of up to 0.8 μB, though the crystal isn't a magnet. It tends to overstate metals' magnetism.", "r2SCAN": 1.52}, {"member": "(3 1 0)", "note": "From either of two starts, a single point for PBEsol's value kept under half the moments of the state that it repeats, so it may be another magnetic state's. From either of two starts, a single point for RPBE's value kept under half the moments of the state that it repeats, so it may be another magnetic state's. r²SCAN gave the host's atoms at the faces moments of up to 0.96 μB, though the crystal isn't a magnet. It tends to overstate metals' magnetism.", "r2SCAN": 1.54}]}]}